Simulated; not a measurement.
{"formula": "Ge2ON2", "space_group": "Cmc2_1", "property": "point defect", "of": {"defect": "N on O's site"}, "method": {"name": "DD-RSH-CAM supercell at one k-point, with the atoms held where r²SCAN left them after a search in PBEsol, and corrected for its size, with a higher spin's energy counted from its closed shell's by a second code", "program": "VASP 6.6.1, with our DFT code for the band gap and the permittivities, our DFT code for the energy of a higher spin against its closed shell, and pydefect 0.10.1 for the correction", "known_error": "This sort of defect wasn't checked systematically, but donors' levels deeper than 0.1 eV were 0.4 eV from measured ones on average, and anion vacancies' 0.2 eV. None of those checks against measurement had a state whose energy was counted from its closed shell's by a second code, as one is here."}, "notes": ["Charges from +1 to −1 were calculated, in a supercell of 60 atoms whose images lie 9.8 Å apart. There, at one mean-value k-point, away from Γ, VASP relaxed nine defect structures with PBEsol, and then, with r²SCAN, the best at each charge that the defect held. A relaxation stops, often at its first step in the second functional, once it is predicted to gain under 4 meV more in the first or 8 meV in the second, and that gain is counted. One that runs out of steps may have up to 50 meV left. The size correction (after Kumagai and Oba) uses a static permittivity of 6.6 to 7.6 by axis.", "The remaining notes are on the crystal's structure and ground state.", "The gap in r²SCAN is typically 20 to 30% too narrow, by our tests."], "caution": "Some of these results are doubtful; see the notes after them.", "values": {"host_band_gap_eV": 5.72, "stable_charges": null, "transition_levels": [{"charges": "+1/0", "above_valence_band_eV": null, "below_conduction_band_eV": null}, {"charges": "0/-1", "above_valence_band_eV": 3.39, "below_conduction_band_eV": 2.33}]}, "structure": {"cell": {"a": 9.33, "b": 5.775, "c": 5.124}, "sites": [["Ge", "8b", 0.1751, 0.1542, 0], ["O", "4a", 0, 0.2404, 0.0817], ["N", "8b", 0.2083, 0.1283, 0.6508]], "relaxed_in": "r²SCAN", "starting_structure": "a measured one from the Crystallography Open Database"}, "ground_state": {"method": "r²SCAN", "program": "our DFT code", "energy_above_hull_meV_per_atom": 4, "magnetic_order": "none"}, "notes_on_the_results": {"notes": ["VASP then ran DD-RSH-CAM on three of the defect's structures and on the perfect cell, with the atoms held. Those are the states that were stable in r²SCAN or might become so, and the hybrid hasn't tested any other charge. The valence-band top is the perfect cell's highest level, moved by r²SCAN's step from its k-point to the true top, and the gap of 5.7 eV is DD-RSH-CAM's by our DFT code. DD-RSH-CAM's share of exact exchange falls from 100% at short range to 26% at long range, which is the inverse of the crystal's electronic permittivity, and is half way between at 0.4 Å.", "The level (0/−1) lies 3.39 eV above the valence-band top and 2.33 eV below the conduction-band bottom.", "At a charge of −1, it has 2 Ge at 1.76 Å, where O had 2 Ge at 1.76 Å. At a charge of 0, with one unpaired electron and 82% of the atoms' spin on one N, it has 2 Ge at 1.84 Å, where O had 2 Ge at 1.76 Å, and lies 0.4 Å off the site. At a charge of +1, with two unpaired electrons and 82% of the atoms' spin on one N, it has 2 Ge at 1.90 Å, where O had 2 Ge at 1.76 Å.", "Where a closed shell's last filled and first empty orbitals lay close in energy and were at least partly localised, our DFT code relaxed it in r²SCAN both without spin and as a triplet. For the charge of +1, where they lay 0.28 eV apart, the triplet was then relaxed in VASP too, and there it lies 0.60 eV lower than the closed shell, and so takes its place. Our DFT code then ran DD-RSH-CAM on both spins, each held at its own structure in r²SCAN. The higher spin's energy is VASP's for the closed shell plus our DFT code's difference, and its atoms' spins are our DFT code's, by Hirshfeld's partition. In DD-RSH-CAM the triplet at +1 is 1.70 eV lower than the closed shell, and takes its place. No state with opposed spins and no net moment was sought.", "At a charge of +1, DD-RSH-CAM leaves a force of 1.5 eV/Å, net of any in the perfect cell, on an atom, so that state might gain up to some tenths of an eV by relaxing.", "Each charge's spin was chosen at a k-point that splits degenerate levels, and in PBEsol unless another came close there or a triplet was run as above, so a higher one may be the true one. Only the nearest neighbours are listed, so longer bonds may be left out.", "In the study in r²SCAN, the last hole at a charge of +1 is bound hardly more deeply, if at all, than one that traps itself in the perfect crystal, which gains 0.40 eV with its self-interaction avoided. So it may belong or pass to the host, and that charge may not be stable. In our tests on nine oxides of Zn, Cd or main-group metals, DD-RSH-CAM's gap was always wider than the measured one, by 0.7 eV on average. So this gap may be too wide, and levels may lie nearer one edge or both than is given.", "With two or more holes, this defect may have a lower structure than the search found, since the atoms around it can then bond or move in more ways than were tried. So the values that this is likeliest to change aren't given, and the others are for the structures that were found.", "The remaining notes are on the crystal's structure and ground state.", "Only estimates put some other structures of this formula higher, so one may still be lower. They rest partly on a stored DFT result in VASP's r²SCAN, shifted by a fit to the scale of our DFT code's r²SCAN, and partly on structures that a learned potential relaxed, and DFT didn't."]}, "run_times": {"this_property": ["Our DFT code, r²SCAN DFPT permittivity and Born charges with their ground state (10 atoms, 72 k-points, further k-points of its own for the field's response): 17 s on 16 vCPUs (Intel Xeon).", "Our DFT code, RPA@r²SCAN dielectric matrix at one q-point with its ground state (10 atoms, 4 k-points, 1,239 empty bands, 150 eV screening cutoff): 22 s on 16 vCPUs (AMD EPYC).", "Our DFT code, DD-RSH-CAM single point (10 atoms, 48 k-points): 25 s on 16 vCPUs (AMD EPYC).", "Our DFT code, DD-RSH-CAM's screened stand-in single point with band energies (10 atoms, 48 k-points, bands at 2 k-points): 54 s on 16 vCPUs (AMD EPYC).", "Our DFT code, r²SCAN single point (10 atoms, 72 k-points): 11 s on 4 vCPUs (AMD EPYC).", "Our DFT code, HSE06 single point with band energies (10 atoms, 48 k-points, bands at 2 k-points): 41 s on 16 vCPUs (AMD EPYC).", "Our DFT code, r²SCAN single point with band energies (10 atoms, 180 k-points, bands at 4 k-points): 15 s on 4 vCPUs (AMD EPYC).", "Our DFT code, r²SCAN DFPT Γ-point phonons, permittivity and Born charges with their ground state (10 atoms, 72 k-points, further k-points of its own for the field's response): 11 s on 16 vCPUs (AMD EPYC).", "pydefect, finite-size charge corrections, 13 runs: 2 to 4 s each on 4 vCPUs, summing to 37 s.", "Our DFT code, r²SCAN relaxation of a supercell's atoms, to compare its spins, 2 runs (60 atoms, 1 k-point): 2.4 min (4 steps) and 9.9 min (spin-polarised, 8 steps) on 4 vCPUs (Intel Xeon).", "Our DFT code, DD-RSH-CAM single point of a supercell, to compare its spins, 2 runs (60 atoms, 1 k-point): 2.6 min and 10 min (spin-polarised) on 4 vCPUs (Intel Xeon).", "Its runs, timed or not, include those on the perfect crystal, and the semilocal search for the defect's structures."]}}